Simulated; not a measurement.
{"formula": "Mg4AuSn3", "space_group": "P4/mmm", "property": "electric field gradients and quadrupole couplings", "method": {"name": "r²SCAN", "program": "dft", "known_error": "These runs use's own PAW data, which differ from the ground state's."}, "notes": ["The gradients are for atoms at rest. Vzz is the tensor's principal value of largest size. A coupling is the size of eQVzz/h, for the isotope's tabulated quadrupole moment Q (Stone, IAEA, INDC(NDS)-0833, 2021). A site's number counts its element's sites in the structure's order.", "Spin–orbit coupling is left out, which can move the gradients at and beside Au and Sn. In our tests it moved some heavy elements' by next to nothing, and Bi's in Bi₂Se₃ by over half.", "The remaining notes are on the crystal's structure and ground state.", "r²SCAN puts grey tin, the reference for Sn, about 0.1 eV per atom too far below white tin, the metal (against the real difference in Mehl et al., arXiv:2010.07168). So a metal's formation energy can be about 0.1 eV too high for each Sn atom, as our fit to measured intermetallics also finds, with a wide scatter. That changes its energy above the hull only where elemental Sn is a competing phase."], "caution": "Some of these results are doubtful; see the notes after them.", "values": {"sites": {"Mg1": {"Vzz_1e21_V_per_m2": 0.4, "asymmetry": 0.0, "isotope": "25Mg", "quadrupole_coupling_size_MHz": 1.91, "highest_NQR_line_MHz": 0.573}, "Mg2": {"Vzz_1e21_V_per_m2": 0.06, "asymmetry": 0.0, "isotope": "25Mg", "quadrupole_coupling_size_MHz": 0.28, "highest_NQR_line_MHz": 0.084}, "Au": {"Vzz_1e21_V_per_m2": 7.67, "asymmetry": 0.0, "Vzz_axis": "along c", "isotope": "197Au", "quadrupole_coupling_size_MHz": 101, "highest_NQR_line_MHz": 50.7}, "Sn1": {"Vzz_1e21_V_per_m2": -12.4, "asymmetry": 0.0}, "Sn2": {"Vzz_1e21_V_per_m2": -9.21, "asymmetry": 0.0}}}, "structure": {"cell": {"a": 3.259, "c": 16.568}, "sites": [["Mg", "2g", 0, 0, 0.098], ["Mg", "2g", 0, 0, 0.3681], ["Au", "1c", 0.5, 0.5, 0], ["Sn", "1d", 0.5, 0.5, 0.5], ["Sn", "2h", 0.5, 0.5, 0.236]], "relaxed_in": "r²SCAN", "starting_structure": "a calculated one from the Alexandria database"}, "ground_state": {"method": "r²SCAN", "program": "dft", "energy_above_hull_meV_per_atom": 116, "magnetic_order": "none"}, "notes_on_the_results": {"notes": ["At Au, a coarser mesh of k-points changes the gradient by 7%.", "By Löwdin's projections in the DFT code, Au's d orbitals hold 9.82 electrons, and dxy + dx²−y² − (dxz + dyz)/2 − dz² is 0.00, with z along the axis of Vzz. These counts move charge from anions to cations, so they compare only between sites with like neighbours, and to about 0.03 electron. A positive imbalance makes Vzz more positive, but uneven p orbitals, which aren't counted, often outweigh it.", "The gradient at Au is less sure than the known error says. Those of linear gold(I) were 11 to 38% too small, and those of square-planar gold(III) up to 1.9 mm/s off, most of all where the measured one is near zero.", "At Mg1, Mg2, Sn1 and Sn2, a coarser mesh of k-points may change the gradient by up to a quarter, or by 0.04 × 10²¹ V/m² where it is small."]}, "run_times": {"this_property": ["r²SCAN single point with electric field gradients (8 atoms, 2,352 k-points): 45 s on 4 vCPUs (Intel Xeon).", "r²SCAN single point with electric field gradients on a coarser k-mesh as a check (8 atoms, 1,176 k-points): 50 s on 4 vCPUs (Intel Xeon).", "r²SCAN single point (8 atoms, 484 k-points): 19 s on 4 vCPUs (Intel Xeon).", "Together these used 7.6 vCPU-minutes."]}}